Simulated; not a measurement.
{"formula": "K4Tl3MnO8", "space_group": "C2/m", "property": "Bader charges", "method": {"name": "r²SCAN, with Bader's analysis of the density", "program": "our DFT code", "known_error": "In our tests on over 100 crystals, our DFT code's and VASP's mean charges of an element differed by 0.01 e in the median, and by about 0.3 e at most, in perchlorates, where our DFT code's match a calculation with all the electrons."}, "notes": ["Sites are numbered by element in the order of the structure's list, and are given only where an element's atoms differ by 0.05 e or more.", "A Bader charge is not an oxidation state: in a salt it's usually smaller, and in an alloy it also counts how the atoms share the space.", "Our own script averages the atoms' charges, and gives any maximum of the density on a bond between two like atoms of a non-metal or metalloid to those atoms.", "The values leave out spin–orbit coupling.", "The remaining notes are on the crystal's structure and ground state.", "r²SCAN can choose the wrong magnetic order, or give one to a crystal that really has none."], "caution": "The crystal's structure or ground state is in some doubt; see the notes after the results.", "values": {"mean_charges_e": {"K": 0.82, "Tl": 1.49, "Mn": 1.78, "O": -1.19}, "charges_of_unlike_sites_e": {"O1": -1.16, "O2": -1.21, "O3": -1.2}, "mean_basin_volumes_Å3": {"K": 17.6, "Tl": 16.3, "Mn": 8.9, "O": 14.0}}, "structure": {"cell": {"a": 11.483, "b": 6.892, "c": 7.232, "beta": 122.95}, "sites": [["K", "2a", 0, 0, 0], ["K", "2b", 0, 0.5, 0], ["K", "4e", 0.25, 0.25, 0], ["Tl", "2c", 0, 0, 0.5], ["Tl", "4f", 0.25, 0.25, 0.5], ["Mn", "2d", 0, 0.5, 0.5], ["O", "4i", 0.2319, 0, 0.6984], ["O", "4i", 0.3004, 0, 0.3202], ["O", "8j", 0.0194, 0.2601, 0.3098]], "relaxed_in": "r²SCAN", "starting_structure": "a calculated one from the Alexandria database"}, "ground_state": {"method": "r²SCAN", "program": "our DFT code", "energy_above_hull_meV_per_atom": 109, "magnetic_order": "antiferromagnetic", "kind_of_order_is_decided_in_this_method": false}, "notes_on_the_results": {"notes": ["The remaining notes are on the crystal's structure and ground state.", "The magnetic order is undecided, since the lowest states are too close to rank with confidence.", "The gap depends on the order: in r²SCAN and on the same k-points, another state, with a net moment of 4.0 μB per formula unit, has a gap that is 0.21 eV narrower.", "Without a U, the gap in r²SCAN of a compound with moments on an open d shell can be several times too narrow."]}, "run_times": {"this_property": ["Our DFT code, r²SCAN single point with Bader charges (32 atoms, 90 k-points, spin-polarised): 1.9 min on 16 vCPUs (Intel Xeon)."]}}